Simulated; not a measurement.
{"formula": "Y6Cu5Au", "space_group": "Cmmm", "property": "orbital make-up of the electronic states", "method": {"name": "r²SCAN, with Löwdin's projections of the states", "program": "our DFT code", "known_error": "In our tests on 61 crystals, our DFT code and VASP agreed within 0.05 eV on a centre and 1 point on a share nine times in ten, but another choice of orbitals often changes a share by 10 to 60% of itself, and typically moves a centre by 0.1 eV, or by 0.3 for an early metal's d and 0.7 for a metal's p."}, "notes": ["Our DFT code projects the states on free atoms' orbitals, made orthogonal by Löwdin's method, and our own script averages over energy, so counts and shares are approximate.", "A shell's centre is the mean energy of the middle 80% of its filled states, over all its element's atoms, and its marks are the means around their 10% and 90% points. Its count includes its share of the bonds, so a formally empty shell has one too.", "Energies are from the Fermi level, and states are counted down to −12 eV, or −17 for Y 4d. A shell may have gaps between its marks, so its centre is a mean and needn't be a level. Weight in a distant band can pull a mark far out, and the centre too.", "Densities of states are of both spins, and are converged to about 5%, except beside narrow peaks and in dips. Those at the Fermi level are averaged over about 0.1 eV, so beside a steep edge they take in its tail.", "The rest of the states lies in shells that aren't named, such as most elements' outer s, or in no orbital, as between the atoms. Most metals' empty p shells aren't projected on, so their neighbours' counts and shares take in part of that weight.", "The d shell of Y is wide enough to take in part of the neighbours' states, so its weight in the filled states and at the Fermi level can be too high.", "These states are calculated without spin–orbit coupling, which would split Au 5d."], "values": {"filled_shells": {"Y 4d": {"electrons_per_atom": 2.2, "centre_eV": -2.03, "lower_mark_eV": -4.5, "upper_mark_eV": -0.3}, "Cu 3d": {"electrons_per_atom": 9.7, "centre_eV": -3.11, "lower_mark_eV": -3.5, "upper_mark_eV": -2.7}, "Au 5d": {"electrons_per_atom": 9.5, "centre_eV": -5.31, "lower_mark_eV": -5.5, "upper_mark_eV": -4.6}}, "states_at_the_fermi_level_per_eV_per_atom": 0.53, "mean_states_per_eV_per_atom_in_ranges_from_the_fermi_level": {"−1.5 to 0 eV": 0.59, "−0.3 to 0 eV": 0.58, "0 to 0.3 eV": 0.54, "0 to 1.5 eV": 0.71}, "shares_at_the_fermi_level_percent": {"Y 4d": 65, "Cu 3d": 7, "Au 5d": 1, "the rest": 27}, "states_at_the_fermi_level_per_eV_per_atom_of_its_element": {"Y 4d": 0.7, "Cu 3d": 0.092, "Au 5d": 0.069}}, "structure": {"cell": {"a": 4.926, "b": 14.787, "c": 6.984}, "sites": [["Y", "4k", 0, 0, 0.2459], ["Y", "8n", 0, 0.3317, 0.2476], ["Cu", "2b", 0.5, 0, 0], ["Cu", "4i", 0, 0.1646, 0], ["Cu", "4j", 0, 0.1699, 0.5], ["Au", "2c", 0.5, 0, 0.5]], "relaxed_in": "r²SCAN", "starting_structure": "a calculated one from the Alexandria database"}, "ground_state": {"method": "r²SCAN", "program": "our DFT code", "energy_above_hull_meV_per_atom": 23, "magnetic_order": "none"}, "notes_on_the_results": {"notes": ["Within 1.5 eV of the Fermi level the density of states, per eV and atom and averaged over about 0.1 eV, is highest (1.56) at +0.70 eV. It stays above half of that from +0.48 to +0.97 eV. Within 1.5 eV of the Fermi level it is lowest (0.11) at +1.25 eV."]}, "run_times": {"this_property": ["Our DFT code, r²SCAN single point with density of states (12 atoms, 320 k-points, 1,960-point k-mesh for the density of states): 58 s on 16 vCPUs (AMD EPYC)."]}}